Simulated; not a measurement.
{"formula": "La2Ti2O7", "space_group": "P2_1", "property": "the band gap in LAK, TASK, mTASK or HLE17, semilocal stand-ins for a hybrid", "method": {"name": "a meta-GGA made for gaps, starting from the crystal as relaxed in r²SCAN", "program": "VASP 6.6.1", "settings": {"functional": "LAK"}, "run_in": "LAK", "in_general": "Each meta-GGA is self-consistent on the ground state's structure and magnetic order, without spin–orbit coupling. Against measured gaps, our mean signed errors for s–p semiconductors and for insulators over 4.5 eV were: TASK +0.1 and −0.5 eV, mTASK +0.4 and +0.5, LAK −0.2 and −2.4, HLE17 −0.3 and −1.7, and r²SCAN −0.6 and −2.5. All were low for oxides with empty d shells, and TASK averaged −0.7 in oxides and fluorides. VASP gives the levels, and our own scripts find the band edges. Any check in GPAW calls Libxc through a wrapper of our own for LAK and HLE17, and makes some of its PAW files afresh."}, "values": {"band_gap_in_LAK_in_eV": 3.47, "excess_of_the_least_direct_gap_over_the_band_gap_in_LAK_in_eV": 0.02}, "structure": {"cell": {"a": 7.784, "b": 5.564, "c": 13.078, "beta": 98.57}, "sites": [["La", "2a", 0.1474, 0, 0.0819], ["La", "2a", 0.2267, 0.5906, 0.4026], ["La", "2a", 0.2792, 0.0963, 0.6148], ["La", "2a", 0.3505, 0.5429, 0.8894], ["Ti", "2a", 0.0318, 0.5845, 0.6193], ["Ti", "2a", 0.0775, 0.0533, 0.8225], ["Ti", "2a", 0.4168, 0.5491, 0.1741], ["Ti", "2a", 0.4726, 0.0858, 0.379], ["O", "2a", 0.0334, 0.3308, 0.5178], ["O", "2a", 0.0297, 0.8959, 0.686], ["O", "2a", 0.0864, 0.7929, 0.9076], ["O", "2a", 0.1033, 0.3861, 0.7266], ["O", "2a", 0.1216, 0.2734, 0.9303], ["O", "2a", 0.1741, 0.6319, 0.1952], ["O", "2a", 0.2233, 0.0508, 0.3924], ["O", "2a", 0.2733, 0.6612, 0.5932], ["O", "2a", 0.3274, 0.0217, 0.8084], ["O", "2a", 0.3834, 0.2782, 0.1028], ["O", "2a", 0.4033, 0.7633, 0.0611], ["O", "2a", 0.4381, 0.4001, 0.3154], ["O", "2a", 0.476, 0.3302, 0.5197], ["O", "2a", 0.4897, 0.8919, 0.2704]], "relaxed_in": "r²SCAN", "starting_structure": "a measured one from the Crystallography Open Database"}, "notes_on_the_results": {"notes": ["Band gap in LAK, by VASP, on the structure that r²SCAN gave: 3.47 eV, indirect, from a point near k = (0, 0.17, 0) to Γ. At their nearest, the two edges' k-points lie 0.19 Å⁻¹ apart. The least direct gap is 3.49 eV, at Γ. Here k is in the reciprocal axes of the conventional cell.", "Band gap in r²SCAN itself, by our DFT code in the ground state: 3.31 eV, indirect, from a point near k = (0, 0.18, 0) to Γ."]}, "run_times": {"this_calculation": ["VASP, LAK ground state and band-edge search (44 atoms, 18 k-points): 2.8 h on 16 vCPUs (AMD EPYC)."]}}